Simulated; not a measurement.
{"formula": "IrTe6I3", "space_group": "R-3c", "property": "dielectric response", "method": {"name": "r²SCAN perturbation theory for the field, and r²SCAN+rVV10 finite displacements for the vibrations, at 0 K", "program": "dft"}, "notes": ["In our tests on crystals that have gaps under 1.5 eV and no Pb or Bi, the electronic permittivity was up to 40% off.", "The indices and the reflectance, at normal incidence, hold well below the gap and above the vibrations, and the polarisability is by Clausius and Mossotti's relation. A single permittivity is a mean over directions, and the single index and the reflectance follow from the mean electronic permittivity. The principal indices are listed lowest first, and the birefringence is their spread.", "Tensors have x along a and y in the plane of a and b, and a Born tensor is that of the atom at its site's listed position, with a row for each direction of the field.", "The listed frequencies are harmonic, at Γ and transverse, with each degenerate set given once. Stability away from Γ wasn't calculated.", "The values leave out spin–orbit coupling.", "The remaining notes are on the crystal's structure and ground state.", "Without spin–orbit coupling, a narrow gap in r²SCAN+rVV10 of a compound of Sb, Te, Hg or Tl can be too wide as well as too narrow.", "With spin–orbit coupling a gap in r²SCAN+rVV10 is usually too narrow, so it needn't be nearer the real one than the gap without."], "caution": "Some of these results are doubtful; see the notes after them.", "structure": {"cell": {"a": 15.447, "c": 10}, "sites": [["Ir", "6a", 0, 0, 0.25], ["Te", "36f", 0.0684, 0.1632, 0.0959], ["I", "18e", 0.7309, 0, 0.25]], "relaxed_in": "r²SCAN+rVV10", "starting_structure": "a calculated one from the Materials Project"}, "values": {"static_permittivity": 24.5, "electronic_permittivity": 12.4, "ionic_permittivity": 12.1, "refractive_index": 3.51, "principal_refractive_indices": [3.16, 3.16, 4.133], "birefringence": 0.972, "reflectance_below_the_gap": 0.31, "electronic_polarisability_Å3_per_formula_unit": 65.0, "static_permittivity_tensor": [[14.7, 0, 0], [0, 14.7, 0], [0, 0, 44.1]], "electronic_permittivity_tensor": [[9.99, 0, 0], [0, 9.99, 0], [0, 0, 17.1]], "born_charges_e": [{"site": "Ir", "mean": -0.96, "tensor": [[-0.38, 0, 0], [0, -0.38, 0], [0, 0, -2.1]]}, {"site": "Te", "mean": 1.27, "tensor": [[1.05, 1.52, 1.94], [1.69, 1.13, 0.95], [4.04, 1.46, 1.65]]}, {"site": "I", "mean": -2.23, "tensor": [[-3.22, 0, 0], [0, -0.87, -0.55], [0, -1.96, -2.6]]}], "infrared_active_frequencies_cm-1": [22, 24, 57, 66, 88, 103, 115, 115, 125, 126, 147, 155, 169, 173], "permittivity_that_each_adds": [0.45, 0.46, 0.03, 6.55, 1.06, 0.03, 0.3, 0.64, 1.62, 0.04, 0.01, 0.61, 0.07, 0.25], "other_optical_frequencies_cm-1": [21, 33, 37, 59, 60, 71, 81, 82, 87, 92, 102, 109, 113, 118, 123, 138, 152, 153, 154, 155, 161, 167, 167, 174], "highest_polar_longitudinal_frequency_cm-1": 179}, "ground_state": {"method": "r²SCAN+rVV10", "program": "dft", "energy_above_hull_meV_per_atom": 0, "magnetic_order": "none"}, "notes_on_the_results": {"notes": ["The least direct gap is only 0.99 eV in r²SCAN+rVV10, whose gaps are usually too narrow, so the electronic permittivity and the figures that grow with it may be too large. In our tests r²SCAN's ε∞ was 7% above measurement in GaAs, but 29% in Cu₂O, whose band edge has d states.", "Of the 12.1 that the ions add to the mean permittivity, 6.55 comes from the vibration at 66 cm⁻¹ (kinetic energy 75% I and 21% Te), 1.62 from that at 125 cm⁻¹ (95% Te) and 1.06 from that at 88 cm⁻¹ (64% I and 27% Te). The lowest vibration that adds 0.1 or more is at 22 cm⁻¹ (86% I and 12% Te), and adds 0.45. The polar vibrations' mean frequency, weighted by what each adds and taken over inverse squares, is 59 cm⁻¹.", "The lowest optical vibration's kinetic energy is 64% I and 36% Te, and the highest one's 59% Ir and 41% Te.", "The structure's symmetry forbids piezoelectricity.", "The remaining notes are on the crystal's structure and ground state.", "The ground state's band edges weren't searched for again with spin–orbit coupling, so its gap with that may be too wide."], "on_the_method": {"known_error": "In our tests against measurements, in r²SCAN, electronic permittivities over 5, in transition metals' compounds, were typically 16% too high (12 crystals), and static ones from 20 to 40 were 16% off (20, mostly measured at room temperature)."}}, "run_times": {"this_property": ["r²SCAN+rVV10 finite-difference Γ-point phonons with their ground state (20 atoms, 32 k-points): 3.0 min on 16 vCPUs (Intel Xeon).", "r²SCAN DFPT permittivity and Born charges with their ground state (20 atoms, 32 k-points, further k-points of its own for the field's response): 2.4 min on 16 vCPUs (AMD EPYC).", "Together these used 85 vCPU-minutes."]}}